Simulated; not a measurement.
{"formula": "Ca3WO6", "space_group": "R-3", "property": "point defect", "of": {"defect": "W vacancy", "site": ["W", "3a", 0, 0, 0]}, "method": {"name": "HSE06 supercell at one k-point, with the atoms held where r²SCAN left them after a search in PBEsol, and corrected for its size", "program": "VASP 6.6.1, with our DFT code for the band gap and the permittivities, and pydefect 0.10.1 for the correction"}, "notes": ["At a charge of −4 or above, the vacancy's holes can bond the anions around it in many ways. So further starting structures brought those anions together, or moved one towards the empty site. The most promising new structures, if any, were also relaxed in r²SCAN, and count where it finds them clearly lower. A still lower one isn't ruled out.", "The remaining notes are on the crystal's structure and ground state.", "In a wide-gap oxide of Ti, V, Nb, Ta, Mo or W, the gap in r²SCAN is typically 0 to 15% below the measured edge of absorption, by our tests."], "caution": "Some of these results are doubtful; see the notes after them.", "structure": {"cell": {"a": 9.358, "c": 10.968}, "sites": [["Ca", "18f", 0.0415, 0.2697, 0.2057], ["W", "3a", 0, 0, 0], ["W", "3b", 0, 0, 0.5], ["O", "18f", 0.0261, 0.1773, 0.896], ["O", "18f", 0.0275, 0.1852, 0.4039]], "relaxed_in": "r²SCAN", "starting_structure": "a calculated one from the Alexandria database"}, "values": {"host_band_gap_eV": 4.88, "stable_charges": [3, 2, 0, -2, -4], "further_charges_may_be_stable": true, "transition_levels": [{"charges": "+3/+2", "above_valence_band_eV": 0.55, "below_conduction_band_eV": 4.32}, {"charges": "+2/0", "above_valence_band_eV": 1.9, "below_conduction_band_eV": 2.97}, {"charges": "0/-2", "above_valence_band_eV": 2.58, "below_conduction_band_eV": 2.29}, {"charges": "-2/-4", "above_valence_band_eV": 3.23, "below_conduction_band_eV": 1.65}]}, "ground_state": {"method": "r²SCAN", "program": "our DFT code", "energy_above_hull_meV_per_atom": 0, "magnetic_order": "none"}, "notes_on_the_results": {"notes": ["Charges from +4 to −6 were calculated, in a supercell of 80 atoms whose images lie 11.0 Å apart. There, at one mean-value k-point, away from Γ, VASP relaxed 83 defect structures with PBEsol, and then, with r²SCAN, the best at each charge that the defect held. A relaxation stops, often at its first step in the second functional, once it is predicted to gain under 4 meV more in the first or 8 meV in the second, and that gain is counted. One that runs out of steps may have up to 50 meV left. The size correction (after Kumagai and Oba) uses a static permittivity of 12.3 to 14.2 by axis. Of two sites it is on the one that is lowest at a charge of −6, by 0.34 eV in PBEsol. Its other charges were started only there, and on another site its levels may differ.", "VASP then ran HSE06 on eleven of the defect's structures and on the perfect cell, with the atoms held. Those are the states that were stable in r²SCAN or might become so, and the hybrid hasn't tested any other charge. The valence-band top is the perfect cell's highest level, moved by r²SCAN's step from its k-point to the true top, and the gap of 4.9 eV is HSE06's by our DFT code. These values leave out spin–orbit coupling, which narrows the ground state's gap by 0.07 eV.", "As the Fermi level rises through the gap, the defect's charge goes from +3 to +2, then 0, then −2, then −4. (+3/+2) lies 0.55 eV above the valence-band top and 4.32 eV below the conduction-band bottom. (+2/0) lies 1.90 eV above the valence-band top and 2.97 eV below the conduction-band bottom. It takes more than one electron at once (negative U), and there the charge +1 lies 0.16 eV higher. (0/−2) lies 2.58 eV above the valence-band top and 2.29 eV below the conduction-band bottom. It takes more than one electron at once, but there the charge −1 lies 0.02 eV higher, so near that a negative U isn't shown. (−2/−4) lies 3.23 eV above the valence-band top and 1.65 eV below the conduction-band bottom. It takes more than one electron at once (negative U), and there the charge −3 lies 0.31 eV higher.", "Counting from the valence-band top, the study from r²SCAN's energies, in the same gap, has (+3/+2) at 0.79 eV; (+2/+1) at 1.64 eV; (+1/0) at 1.85 eV; (0/−1) at 2.31 eV; (−1/−2) at 2.60 eV; (−2/−4) at 3.09 eV.", "At a charge of −4, one Ca atom nearby moves 3.0 Å, into the empty site, and then has 6 O at 2.13 to 2.57 Å, and two O have formed a bond of 1.50 Å. At a charge of −2, one O atom nearby moves 1.4 Å, and then has 2 O at 1.46 Å. At a charge of 0, one O atom nearby moves 1.4 Å, and then has 2 O at 1.46 Å, while one other O atom moves 1.2 Å, and 5 atoms have between them formed 3 O–O bonds of 1.45 to 1.50 Å. At a charge of +2, one O atom nearby moves 1.7 Å, and then has 2 O at 1.47 Å, while one other O atom moves 1.7 Å, and 6 atoms have between them formed 4 O–O bonds of 1.47 Å. At a charge of +3, with one unpaired electron and 92% of the atoms' spin on five O, one O atom nearby moves 1.6 Å, and then has 2 O at 1.42 Å, while one other O atom moves 1.5 Å, and 6 atoms have between them formed 4 O–O bonds of 1.41 to 1.44 Å.", "At a charge of +1, HSE06 leaves a force of 1.8 eV/Å, net of any in the perfect cell, on an atom of a localised state that misses being stable by 0.16 eV, so that state might gain up to some tenths of an eV by relaxing.", "At a charge of −4 it has in effect become Ca on W's site beside a vacancy of Ca. No barrier to that change was calculated, so a plain vacancy may persist, with other levels. Only the nearest neighbours are listed, so longer bonds may be left out.", "The study in r²SCAN has these doubts, which the hybrid hasn't tested. With the Fermi level at the conduction-band bottom, Ca on W's site and a distant vacancy of Ca together cost 5.9 eV less, so there this vacancy may turn into such a pair.", "In the study in r²SCAN, the last hole at a charge of +3 is bound hardly more deeply, if at all, than one that traps itself in the perfect crystal, which gains 0.87 eV with its self-interaction avoided. So it may belong or pass to the host, and that charge may not be stable. In such a compound of W, HSE06's gap may be too wide as well as too narrow, and the levels' depths err with it."], "on_the_method": {"known_error": "This sort of defect wasn't checked systematically, but donors' levels deeper than 0.1 eV were 0.3 eV from measured ones on average, and anion vacancies' 0.5 eV."}}, "run_times": {"this_property": ["Our DFT code, r²SCAN single point (20 atoms, 54 k-points): 12 s on 4 vCPUs (AMD EPYC).", "Our DFT code, HSE06 single point with band energies (20 atoms, 3×3×3 k-mesh, bands at 2 k-points): 48 s on 16 vCPUs (AMD EPYC).", "Our DFT code, r²SCAN single point with band energies (20 atoms, 81 k-points, bands at 4 k-points): 12 s on 4 vCPUs (AMD EPYC).", "Our DFT code, r²SCAN DFPT Γ-point phonons, permittivity and Born charges with their ground state (20 atoms, 54 k-points, further k-points of its own for the field's response): 42 s on 16 vCPUs (AMD EPYC).", "pydefect, finite-size charge corrections, 106 runs: 1 to 5 s each on 4 vCPUs, summing to 3.9 min.", "Its runs, timed or not, include those on the perfect crystal, and the semilocal search for the defect's structures."]}}